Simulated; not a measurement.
{"formula": "NiPt2Ag", "space_group": "P4/mmm", "property": "magnetic ground state among collinear orders", "method": {"name": "r²SCAN", "program": "dft", "known_error": "On metals of V to Ni other than oxides and halides in our tests, it told rightly whether a magnet has a net moment or is an antiferromagnet in 82 of 96, made strong magnets' net moments 14% too large on average, and gave moments to 13 of 22 that have no magnetic order. Its competing phases and elements may have used any of our builds. Put on one zero, their energies agreed within 0.13 meV per atom in nine of ten, but about one magnetic run in fifty ended in another state."}, "notes": ["The moments are spins alone, and a site's is that within a sphere whose radius is about 0.4 of its atom's shortest bond.", "The values with spin–orbit coupling rest on a further run, with no atom moved and the spins started along c. All the others leave it out.", "Moments that are too large can reverse the polarisation's sign, as they do in iron.", "In our tests r²SCAN made most magnetic metals' net moments too large, a few by over half. A weak moment can be several times too large, and even a large one may not be real."], "caution": "Some of these results are doubtful; see the notes after them.", "structure": {"cell": {"a": 2.767, "c": 7.658}, "sites": [["Ni", "1a", 0, 0, 0], ["Pt", "2h", 0.5, 0.5, 0.2207], ["Ag", "1b", 0, 0, 0.5]], "relaxed_in": "r²SCAN", "starting_structure": "a calculated one from the Alexandria database"}, "values": {"magnetic_order": "ferromagnetic", "kind_of_order_is_decided_in_this_method": true, "net_moment_μB_per_formula_unit": 1.62, "magnetisation_T": 0.32, "site_moments_μB": {"Ni": 1.1, "Pt": 0.3}, "spin_polarisation_at_fermi_level_percent": -46, "with_spin_orbit": {"sizes_of_spin_moments_μB": {"Ni": 1.07, "Pt": 0.28}, "net_spin_moment_μB_per_formula_unit": 1.55}, "without_it_on_the_same_k_points": {"sizes_of_spin_moments_μB": {"Ni": 1.1, "Pt": 0.29}, "net_spin_moment_μB_per_formula_unit": 1.61}, "list_of_orders": [{"order": "parallel spins", "energy_meV_per_magnetic_atom": 0}, {"order": "spins opposed in none of the Ni–Ni pairs at 2.77 Å and half at 7.66 Å", "energy_meV_per_magnetic_atom": 15.2}, {"order": "spins opposed in none of the Ni–Ni pairs at 2.77 Å and all at 7.66 Å", "energy_meV_per_magnetic_atom": 16.2}, {"order": "spins opposed in all of the Ni–Ni pairs at 2.77 Å and all at 7.66 Å", "energy_meV_per_magnetic_atom": 61}]}, "ground_state": {"method": "r²SCAN", "program": "dft", "energy_above_hull_meV_per_atom": 30}, "notes_on_the_results": {"notes": ["By their coarse meshes of k-points, the list's energies can be several meV off.", "The polarisation is averaged over about 0.1 eV, and is negative since it favours the minority spin.", "This is the lowest state found from 11 collinear starts. The list's distances and energies, per Ni, are from rougher runs with fewer k-points, on the structure relaxed from parallel spins. With the two compared states relaxed and with the full k-points, the best other state of short period (spins opposed in none of the pairs at 2.77 Å and all at 7.66 Å) lies 9.9 meV per Ni higher. An order that turns over less often, as with two layers up and two down, or unevenly, as with one spin in four, lies closer to parallel spins, at +6.0 meV per Ni with the full k-points, but isn't counted as the best other state. The list leaves out further states, from +71 up."]}}